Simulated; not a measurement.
{"formula": "Y2MoO5", "space_group": "Pnma", "property": "relaxed structure and formation energy", "method": {"name": "r²SCAN+U (U = 2.7 eV on Mo)", "program": "our DFT code", "known_error": "On oxides and halides with a U in our tests, it missed measured formation enthalpies by 0.03 eV per atom and volumes by 1% on average. Its competing phases and elements may have used any of our builds. Put on one zero, their energies agreed within 0.13 meV per atom in nine of ten, but about one magnetic run in fifty ended in another state."}, "notes": ["A learned potential took the relaxation's first steps, and DFT finished it. No distortion of lower symmetry was looked for, except any that an order of spins or orbitals brings, so the crystal may be unstable against one.", "The hull is built from a list of measured and predicted phases of these elements, in the same method. Most of those were relaxed by a learned potential and then loosely by DFT, which in a few left the potential's cell as it was.", "The energies of the metals with a U, and of O₂, F₂ and Cl₂, each have a shift that is fitted to measured formation enthalpies.", "A label such as O1 counts that element's sites, in the structure's order.", "The formation energy is relative to hcp Y (ferromagnetic in r²SCAN, unlike the real metal; the moments lower that metal by about 40 meV per Y atom), Mo's fitted energy and O₂'s fitted energy.", "Our list of phases has no other structure of this formula, so none was compared.", "In r²SCAN+U, our DFT code puts Mo₂O₃, of which our lists have no measured sample, 0.2 eV per Mo below a mixture of Mo and MoO₂, with the metal at its fitted energy. VASP, whose U acts on other orbitals, puts it 0.1 eV above. So the energy of a reaction in which trivalent Mo changes its valence is unsure by a few tenths of an eV per Mo, which can bear on the energy above the hull.", "The gap in r²SCAN+U may be too narrow, but a U on Mo or W can also open a gap in a crystal that is really a metal.", "r²SCAN+U can choose the wrong magnetic order, or give one to a crystal that really has none."], "caution": "Some of these results are doubtful; see the notes after them.", "structure": {"cell": {"a": 9.566, "b": 6.512, "c": 5.84}, "sites": [["Y", "8d", 0.1735, 0.001, 0.0286], ["Mo", "4c", 0.4994, 0.25, 0.9444], ["O", "4c", 0.0037, 0.25, 0.9309], ["O", "4c", 0.1832, 0.25, 0.3392], ["O", "4c", 0.2918, 0.25, 0.8188], ["O", "8d", 0.0901, 0.5306, 0.6562]], "relaxed_in": "r²SCAN+U (U = 2.7 eV on Mo)", "before_relaxation": {"source": "a calculated one from the Alexandria database", "space_group": "Pnma", "cell": {"a": 9.682, "b": 6.584, "c": 5.925}, "sites": [["Y", "8d", 0.1738, 0.0008, 0.0259], ["Mo", "4c", 0.4997, 0.25, 0.9459], ["O", "4c", 0.0035, 0.25, 0.933], ["O", "4c", 0.1832, 0.25, 0.3367], ["O", "4c", 0.2918, 0.25, 0.8166], ["O", "8d", 0.0919, 0.5296, 0.6558]]}}, "values": {"formation_energy_eV_per_atom": -3.241, "energy_above_hull_meV_per_atom": 33, "band_gap_eV": 2.01, "gap_is_direct": true, "least_direct_gap_eV": 2.01, "density_g_per_cm3": 6.46, "volume_Å3_per_atom": 11.37, "magnetic_order": "ferromagnetic", "kind_of_order_is_decided_in_this_method": false, "net_moment_μB_per_formula_unit": 2.0, "dimensions_of_bonding": 3, "is_polar": false, "nearest_neighbours_Å": {"Mo–O": 2.07, "Y–O": 2.33}, "neighbours": {"Y": "8 O at 2.33 to 2.43 Å [1 more O at 3.13 Å]", "Mo": "7 O at 2.07 to 2.19 Å", "O1": "1 Mo at 2.19 Å and 4 Y at 2.37 Å", "O2": "1 Mo at 2.17 Å and 4 Y (2 at 2.40 and 2 at 2.43 Å)", "O3": "1 Mo at 2.12 Å and 4 Y (2 at 2.33 and 2 at 2.38 Å)", "O4": "2 Mo at 2.07 and 2.11 Å (105° apart) and 2 Y at 2.33 and 2.39 Å"}, "shortest_distances_of_other_pairs_Å": {"Y–Y": 3.24, "Mo–Mo": 3.32, "Y–Mo": 3.36}, "lowest_mixture_of_other_formulas": [{"formula": "Y2Mo2O7", "space_group": "I4_1/a", "share_of_atoms": 0.688, "formation_energy_eV_per_atom": -2.962, "structure_is_from": "the Materials Project"}, {"formula": "Y2O3", "space_group": "Ia-3", "share_of_atoms": 0.312, "formation_energy_eV_per_atom": -3.96, "structure_is_from": "the Materials Project"}], "energy_above_that_mixture_meV_per_atom": 33}, "notes_on_the_results": {"notes": ["Another state ties with parallel spins, which are shown by convention.", "Through its 8 O, Y shares faces with 4 Y, edges with 1 Y and 4 Mo, and corners with 6 Y and 2 Mo. Through its 7 O, Mo shares edges with 8 Y and 2 Mo, and corners with 4 Y.", "The magnetic order is undecided, since the lowest states are too close to rank with confidence.", "The gap depends on the order: in r²SCAN+U and on the same k-points, another state, with opposed spins and no net moment, has a gap that is 0.46 eV wider.", "Occupations of the d shells' natural orbitals, out of 1 for each spin, with U = 2.7 eV on Mo: Mo, majority 0.98 × 2, 0.35, 0.34, 0.31 and minority 0.31, 0.30, 0.25, 0.14, 0.13.", "The electrons with a U may settle in several states, and this is the lowest that a search found in this cell.", "The band gap is direct, at a point near k = (0.22, 0, 0). Both edges of the gap belong to the majority spin. Here k is in the reciprocal axes of the conventional cell.", "A U works against bonds between atoms of Mo or W, and favours moments in their place. In our tests the U stretched the Mo–Mo pairs of four halides 0.6 to 0.7 Å beyond their measured lengths, which r²SCAN alone missed by 0.2 to 0.3. It stretched two other crystals' by 0.2, and left several as they were. In this crystal, atoms of Mo or W have moments, and their polyhedra share edges or faces. Not all such neighbours really bond. But if these do, their moments, their couplings and the gap may be false, and a form with shorter bonds may be more stable. An oxide may also seem much more stable than it is: of 36 with such moments, the U lowered the energy above the hull in 28, and by over 100 meV per atom in 11."]}, "run_times": {"relaxation_and_ground_state": ["The learned potential PET-MAD, first guess at the structure, which DFT may not use (32 atoms): 11 s on 4 vCPUs (AMD EPYC).", "Our DFT code, r²SCAN+U single point, 10 runs (32 atoms): from 15 s (24 k-points, light settings) to 50 s (24 k-points, spin-polarised) on 4 vCPUs (AMD EPYC), summing to 5.1 min.", "Our DFT code, r²SCAN+U single point, 18 runs (spin-polarised): from 9 s (32 atoms, 24 k-points, light settings) to 74 s (32 atoms, 120 k-points) on 16 vCPUs (AMD EPYC), summing to 9.7 min.", "Our DFT code, r²SCAN+U search for the lowest filling of the orbitals, 2 runs (32 atoms, 8 k-points, spin-polarised, light settings): 27 to 73 s each on 4 vCPUs (AMD EPYC).", "Our DFT code, r²SCAN+U relaxation (32 atoms, 24 k-points, spin-polarised, 6 steps): 25 s on 16 vCPUs (AMD EPYC).", "Our DFT code, r²SCAN+U single point with band energies, 2 runs (32 atoms, 120 k-points, spin-polarised): 27 s (bands at 12 k-points) and 56 s (bands at 66 k-points) on 16 vCPUs (AMD EPYC).", "Together these used 3.5 vCPU-hours."]}}